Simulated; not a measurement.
{"formula": "YVO4", "space_group": "I4_1/amd", "property": "the gap's shift by zero-point motion and by warming, and its slope", "method": {"name": "the gap with temperature, starting from the crystal as relaxed in r²SCAN", "program": "VASP 6.6.1; our DFT code; the learned potential PET-OMAD", "settings": {"functional": "r2SCAN"}, "run_in": "r²SCAN", "in_general": "Second-order perturbation theory (Allen, Heine and Cardona, non-adiabatic) shifts the ground state's band edges by PBEsol's or r²SCAN's harmonic phonons, corrected for long polar waves. Thermal expansion comes from a learned potential, which relaxes the crystal itself, and its effect from the ground state's method. Anharmonicity, spin–orbit coupling and excitons are omitted. PBE's zero-point shifts mostly lie within 25% of measured ones (Miglio and others, 2020), and slopes are usually too gentle. A run that names no functional takes r²SCAN where the tool allows that for the crystal, and otherwise PBEsol. In our tests on 15 crystals, r²SCAN's zero-point shifts were 40% over measured ones at the median. PBEsol's shifts are ABINIT's or Quantum ESPRESSO 7.5's, with our own pseudopotentials. r²SCAN's are VASP's, from displaced supercells. Our scripts join the sums and work out α, the expansion, supercells' force constants and, outside ABINIT, the longest waves."}, "caution": "Some of these results are doubtful; see the notes after them.", "values": {"zero-point_shift_of_the_gap_with_r²SCAN's_phonons_in_meV": null, "shift_of_the_gap_at_300_K_from_the_static_crystal's_with_r²SCAN's_phonons_in_meV": null, "change_of_the_gap_with_temperature_near_300_K_with_r²SCAN's_phonons_in_meV/K": null, "change_of_the_gap_with_temperature_near_300_K_at_a_fixed_lattice_with_r²SCAN's_phonons_in_meV/K": -0.569, "zero-point_shift_of_the_gap_at_a_fixed_lattice_with_r²SCAN's_phonons_in_meV": -486, "shift_of_the_gap_at_300_K_at_a_fixed_lattice_with_r²SCAN's_phonons_in_meV": -578, "band_gap_at_300_K_with_r²SCAN's_phonons_in_eV": null, "Fröhlich_coupling_α_of_the_more_strongly_coupled_carrier_with_r²SCAN's_phonons": 5.5}, "structure": {"origin_choice": 2, "cell": {"a": 7.129, "c": 6.284}, "sites": [["Y", "4a", 0, 0.75, 0.125], ["V", "4b", 0, 0.25, 0.375], ["O", "16h", 0, 0.066, 0.2014]], "relaxed_in": "r²SCAN", "starting_structure": "a measured one from the Crystallography Open Database"}, "notes_on_the_results": {"notes": ["The gap with temperature, by the non-adiabatic theory of Allen, Heine and Cardona in VASP, with r²SCAN's electrons and harmonic phonons in the ground state's own cell. Between the ground state's band edges this calculation has a gap of 3.31 eV.", "At a fixed lattice, zero-point motion moves the valence edge (at Γ) by +300 meV and the conduction edge (at Γ) by −186, and so the gap by −486. At 300 K these are +375, −203 and −578 meV.", "For comparison, the long-range field of polar phonons alone would bind a hole by 364 meV (α = 5.5, with ⟨√m⟩² = 5.4 electron masses), and an electron by 174 meV (α = 2.6, with ⟨√m⟩² = 1.2 electron masses). That is Fröhlich's αħω, with ε∞ = 4.0, ε₀ = 10.9 and a mean polar phonon of 66 meV. The Born charges and ε∞ are by perturbation theory in our DFT code, with r²SCAN.", "The phonons' mean energy is 49 meV. The atoms' root mean square displacements along one axis at 0 and 300 K are, in pm: O 6.1 and 9.6; V 3.7 and 6.6; Y 3.5 and 6.7.", "The thermal expansion is left out, since in the learned potential PET-OMAD, which relaxes the structure in place of DFT, some modes change so steeply with strain that the approximation fails by 300 K, as it does near a soft mode or in a very anharmonic crystal. Taken at face value it gives a mean linear coefficient of 2.4 × 10⁻⁶/K.", "Without the expansion there are no totals. At a fixed lattice, the gap changes by −0.569 meV/K near 300 K.", "The phonons were calculated in one supercell, of 48 atoms and with one wave vector for its electrons, and interpolated to a mesh of 12×12×12, with a correction for longer polar waves. Halving that mesh moves the shifts at 0 and 300 K by 8 and 6 meV, and the slope by 0.00 meV/K. The sum's broadening, of 20 meV, makes the polar phonons' part of the slope a tenth or two too steep."]}, "run_times": {"this_calculation": ["Our DFT code, r²SCAN single point (12 atoms, 4×4×4 k-mesh): 3 s on 4 vCPUs (AMD EPYC).", "Our DFT code, r²SCAN DFPT permittivity and Born charges with their ground state (12 atoms, 4×4×4 k-mesh): 61 s on 4 vCPUs (AMD EPYC).", "The learned potential PET-OMAD, relaxation, and quasi-harmonic phonons in supercells (12-atom unit cell): 2.1 min on 4 vCPUs (AMD EPYC)."]}}